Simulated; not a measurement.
{"formula": "Rb4OCl", "space_group": "C2/c", "property": "plasma frequency and Fermi velocity", "method": {"name": "r²SCAN+rVV10", "program": "The DFT code and BoltzTraP2 26.3.1", "known_error": "In our tests on 28 metals, its plasma frequencies missed the measured ones by 13% in the median and were mostly too high, most of all in the magnets Fe and FeSn, at 1.7 and 2.6 times the measured."}, "notes": ["BoltzTraP2 interpolated the bands from 2408 irreducible k-points. The sums over the Fermi surface are at 300 K, without spin–orbit coupling. The plasma frequency is Drude's, unscreened. All electrons are taken to have one mean free path λ, which isn't calculated. Correlations that make electrons heavier are left out."], "caution": "Some of these results are doubtful; see the notes after them.", "structure": {"cell": {"a": 9.04, "b": 17.229, "c": 7.884, "beta": 122.69}, "sites": [["Rb", "8f", 0.1884, 0.0517, 0.1712], ["Rb", "8f", 0.2207, 0.1691, 0.7708], ["O", "4e", 0, 0.9424, 0.25], ["Cl", "4e", 0, 0.6777, 0.25]], "relaxed_in": "r²SCAN+rVV10", "starting_structure": "a calculated one from the Alexandria database"}, "values": {"plasma_frequency_eV": 1.47, "rms_fermi_velocity_1e5_m_per_s": 3.78, "resistivity_times_mean_free_path_1e-16_ohm_m2": 90.9, "lowest_plasma_frequency_eV": 0.87, "highest_plasma_frequency_eV": 1.73, "resistivity_times_mean_free_path_along_best_axis_1e-16_ohm_m2": 62.2, "resistivity_times_mean_free_path_along_worst_axis_1e-16_ohm_m2": 228}, "ground_state": {"method": "r²SCAN+rVV10", "program": "dft", "energy_above_hull_meV_per_atom": 58, "magnetic_order": "none"}, "notes_on_the_results": {"notes": ["The plasma frequency is 1.73 eV at 6° from [101], 1.66 along b and 0.87 at 3° from [10−1], with a root mean square of 1.47. On their own k-mesh, these sums have 0.25 states per eV and atom at the Fermi level.", "The resistivity times λ is 62.2 × 10⁻¹⁶ Ω m² at 4° from [101], 79.7 along b and 228 at 6° from [10−1], with a harmonic mean of 90.9.", "In this method it has few carriers, whose number rests on a slight overlap of the bands, so these figures are only rough."]}, "run_times": {"this_property": ["r²SCAN+rVV10 single point with band energies, 9 runs (12 atoms, 96 k-points): from 12 s (bands at 54 k-points) to 1.7 min (bands at 2,408 k-points) on 16 vCPUs, summing to 4.7 min.", "BoltzTraP2, band interpolation and Boltzmann transport, 5 runs (12 atoms): from 2 s (3 bands, 54 irreducible k-points) to 29 s (4 bands, 2,408 irreducible k-points) on 4 vCPUs (AMD EPYC), summing to 41 s.", "Together these used 77 vCPU-minutes."]}}